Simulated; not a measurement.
{"formula": "Mg2Pt3Ge", "space_group": "R-3m", "property": "band gap", "method": {"name": "HSE06, without phonons or spin–orbit coupling, but for the values that name the coupling", "program": "dft", "known_error": "In our tests HSE06 closed several narrow gaps, of up to 0.3 eV, and an optical one of 0.75 eV. A zero can also be false where the real crystal has a lower symmetry."}, "values": {"band_gap_eV": 0.0, "band_gap_with_spin_orbit_eV": 0.0}, "structure": {"cell": {"a": 5.453, "c": 11.599}, "sites": [["Mg", "6c", 0, 0, 0.3734], ["Pt", "9d", 0.5, 0, 0.5], ["Ge", "3a", 0, 0, 0]], "relaxed_in": "r²SCAN", "starting_structure": "a calculated one from the Alexandria database"}, "ground_state": {"method": "r²SCAN", "program": "dft", "energy_above_hull_meV_per_atom": 31, "band_gap_eV": 0.0, "band_gap_with_spin_orbit_eV": 0.0, "magnetic_order": "none"}, "notes_on_the_results": {"notes": ["The valence and conduction bands overlap, by at least 0.59 eV.", "When HSE06 is made self-consistent with spin–orbit coupling, any gap is still under 0.05 eV.", "The remaining notes are on the crystal's structure and ground state.", "Spin–orbit coupling takes the ground state's density of states at the Fermi level from 0.27 to 0.20 per eV per atom."]}, "run_times": {"this_property": ["HSE06 single point with band energies (6 atoms, 175 k-points, bands at 12 k-points): 25 s on 16 vCPUs (AMD EPYC).", "HSE06+SOC single point with band energies (6 atoms, 175 k-points, bands at 3 k-points): 2.6 min on 16 vCPUs (AMD EPYC).", "Together these used 48 vCPU-minutes."]}}